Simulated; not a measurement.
{"title": "Selective deposition: H₂ [hydrogen] on what Mo(MeCp)(CO)₂(NO) [dicarbonyl(methylcyclopentadienyl)(nitrosyl)molybdenum] leaves on wurtzite CoO(0001) with 5.7 bridging OH per nm² (a model of cobalt's native oxide)", "notation": "A star marks what is bound to the surface. MeCp is methylcyclopentadienyl, CO is carbonyl and NO is nitrosyl. Where an atom is called the face's, it may be the fragment's.", "series": [{"series": "Selective deposition: H₂ [hydrogen] on what Mo(MeCp)(CO)₂(NO) [dicarbonyl(methylcyclopentadienyl)(nitrosyl)molybdenum] leaves on each surface", "what_changes": "the surface"}, {"series": "Selective deposition: H₂ [hydrogen] on what each precursor leaves on wurtzite CoO(0001) with 5.7 bridging OH per nm² (a model of cobalt's native oxide)", "what_changes": "the precursor"}, {"series": "Selective deposition: each co-reactant on what Mo(MeCp)(CO)₂(NO) [dicarbonyl(methylcyclopentadienyl)(nitrosyl)molybdenum] leaves on wurtzite CoO(0001) with 5.7 bridging OH per nm² (a model of cobalt's native oxide)", "what_changes": "the co-reactant"}], "method": {"slab": "The slab was cut from the bulk crystal, with 3 bilayers, an OH across each pair of top Co, and H on half of its back's O, so that every Co is Co(II) with four bonds. The whole slab was relaxed, and its lowest bilayer then held. An anneal with a learned potential moved half of the OH to other pairs, which r²SCAN+rVV10 found lower. Its moments are opposed, in the lowest collinear order that a search found, and its lattice is kept hexagonal. It carries the product of the fastest first reaction that was found, O–H* + Mo(MeCp)(CO)₂(NO) → O–Mo(CO)₂(NO)* + MeCpH. For this record DFT relaxed all but the 40 held atoms of the slab's 126 (Co₄₈MoC₂H₁₅NO₅₉), in a periodic cell of 12.74 by 12.74 Å at 120° (1.40 nm²) that is 27.5 Å high.", "dft": "Plane-wave PAW DFT in our DFT code, with a cutoff of 540 eV (around which the plane waves fade out), the Γ point alone, Gaussian smearing of 0.01 eV and a dipole correction. Each gas is one molecule in a box, at the same cutoff. Structures were converged on r²SCAN+rVV10's own forces, to 0.03 eV/Å unless a doubt says otherwise, by our optimiser, in which a learned potential only chooses the next point. Each energy is then a single point with a search for lower electronic states, magnetic ones included. That search keeps the slab's magnetic order. The values in HSE06-D3(BJ), optB88-vdW and rev-vdW-DF2 are such single points on r²SCAN+rVV10's structures, and not those methods' own minima or saddles. ωB97M-V was run only where r²SCAN+rVV10 gives the slab a gap of over 1.2 eV in all the states concerned.", "search_for_poses": "The bound state is the lowest unreacted one that the searches for reactions met, so only places near the reacting sites were tried.", "search_for_reactions": "The sorts of reaction were chosen by rule, from the molecule's groups and the face's sites. Each was searched with the potential PET-MAD (PET-MAD-S 1.6, learned from r²SCAN without spin), with D3(BJ) added, from many docked starts at a few sites of each kind, by climbing from half-made bonds and by driving them. A second search with a learned potential proposed further paths. DFT followed the likeliest paths of the likeliest sorts, going by their tops and by how firmly their products are held. A product is its own path's, and a lower one may lie at another site. A saddle has a negative curvature in DFT, and was followed down on both sides. No barrier was searched for between the gas, the bound state and a path's own start. A lower path, or another reaction altogether, may exist.", "warnings": "The optimiser's points go through the program's interface for dynamics, which can warn of a trajectory's energy whenever the search jumps to an unrelated structure. A real change of electronic state at a given structure shows against its single point, and is then listed as a doubt.", "states": "All of these are r²SCAN+rVV10's, unless a key names another method. An atom's number is its place in the cell, and a bonded neighbour is any atom within about 1.3 times the sum of the covalent radii, which at a saddle can be a mere contact. Energies count from the surface before the step, with any arriving gas far away. An imaginary wavenumber is from DFT's curvature along a direction that the optimiser's model gave, so its size is a lower limit. Atoms' moments are Hirshfeld's. A slab's gap and edges are those of the whole thin slab at its k-points, surface states and underside included, so they aren't the material's own. Where a molecule has no bound empty level, its LUMO is a state of its box. The dipole is the whole cell's, and is positive where its positive end is on top. Lists of vibrations hold the other atoms still, and so can give a smaller imaginary one. Positions are those of the molecule and the atoms that hold it, with the vacuum along +z."}, "known_errors": ["This method's transition states missed our check against measurements: r²SCAN+rVV10 put 18 of 19, mostly of small molecules on silicon and metals, lower against the gas than experiments do, and was off by 0.38 eV on average (76% of their mean size, or 3.7 decades in a rate at 250 °C), and rev-vdW-DF2 by 0.30 eV (59%). A second check judged r²SCAN+rVV10's mean errors by pass marks that we fixed beforehand. Its measurements are mostly of small molecules, and its desorptions mostly of weakly bound ones, near 200 K. The 55 free-energy barriers to desorption from metals were 22% off, mostly too high, which passes, but is no better than guessing one value for all (rev-vdW-DF2 was 30% off, mostly too low, and misses). Without Au and Ag r²SCAN+rVV10's error is 32%, which would miss. The 31 on bare oxides and graphite were 18% off, which passes (rev-vdW-DF2 was 29% off, and misses). The 20 prefactors of desorption were 1.5 decades off, mostly too high, which only just passes, but is no better than guessing one value for all. The 16 free-energy barriers to a first reaction on metals were 26% off, mostly too low, which misses (rev-vdW-DF2 was 26% off, mostly too low, and misses). The 14 free-energy barriers to a layer's decomposition on metals were 51% off, mostly too high, which misses, and is no better than guessing one value for all (rev-vdW-DF2 was 50% off, and misses). The worst was four times too high, in a perfect layer that left its fragments no free site, and 3 more layers gave no value. The 10 chances that a precursor reacts at a collision were 4.2 decades off, too high in 8, which misses, and is no better than guessing one value for all (rev-vdW-DF2 was 4.0 decades off, too high in 8, and misses). About half of those references are our estimates from the dose that saturates a face, whereas the calculation is for its best site. The 12 chances that H₂ or CH₄ reacts at a collision with a metal were 1.6 decades off, too high in 12, which passes (rev-vdW-DF2 was 1.0 decades off, too high in 10, and passes). The 43 full layers' densities were 27% off, which misses. On metals the outcome was right for 42 of 43 molecules that react on heating, and 18 of 27 that leave whole, which misses. Another 5 of its slowest cases hadn't ended. No rate was checked for a precursor of Mo, Ru or Hf, on a native oxide, or for any precursor on a layer.", "In r²SCAN+rVV10, 39 bound states moved by 0.02 eV on average (1% of the binding), and by 0.2 eV at most. The tops of 34 fastest reactions moved by 0.11 eV (11% of the barrier): four were lower by 0.1 to 0.5 eV, and three were higher, the worst by 0.8 and 1.2 eV. Once a slower reaction's top fell by 0.5 eV, which made it the fastest. Both searches share their potentials and their rules for sites, so they can miss the same path.", "Four cases with cobalt's spin, three of them on its oxide, were repeated in VASP as r²SCAN+rVV10 single points. Of their 14 energies, 12 agree within 0.03 eV (by 1% of their mean size, on average). The other two are 0.4 and 1.1 eV higher in VASP (32% and 24%), which kept another spin in the first, and probably another electronic state in the second. Two repeats on the metal didn't finish.", "Outside the rates, energies are electronic ones, extrapolated to no smearing, with no zero-point, thermal or entropy terms and no spin–orbit coupling. They hold for this slab and coverage, and the slab's size wasn't varied for this case.", "The face is one ideal slab, without steps, defects or impurities other than any that its description names, and it carries one such molecule in each cell.", "These are calculated steps on ideal slabs, and no forecast of whether or where a film grows, even where the methods agree. A rule that we built on such steps called 22 of 50 published cases of selective deposition rightly (44%), where always saying “no selectivity” gets 25.", "On the cobalt oxide, rev-vdW-DF2 and optB88-vdW nearly close the slab's gap (to 0.1 and 0.2 eV, against 0.9 in r²SCAN+rVV10 and 2.6 in HSE06-D3(BJ)), so their values there deserve less trust. For two layers' loss by heat they put the products 0.4 to 1.1 eV (18 to 36%) below r²SCAN+rVV10's, where HSE06-D3(BJ) put them 0.3 eV above."], "doubts": ["A real native oxide is disordered, has the metal beneath it, and is closer to Co(OH)₂ and rock-salt CoO, whose Co has six bonds. Wurtzite stands in for those because a rock-salt slab had several orbital states within about 0.1 eV, between which repeated runs differed. No Hubbard U is applied to Co.", "The fragment is taken as given. By r²SCAN+rVV10 at 250 °C and 10 Pa it forms at 10^-1.5 s⁻¹ for each site. That first reaction has doubts of its own.", "Some of these results are doubtful; see the notes after them."], "binding": {"reference": "The binding counts from another form of the surface, 0.08 eV below the prepared one in r²SCAN+rVV10, which was met in this search, so that the surface's own rearrangement isn't taken for binding. “The surface alone” below is that form, whose levels and dipole can differ from the prepared one's.", "value": {"quantity": "adsorption energy, which is negative where it binds. With its sign turned it's the barrier to desorption, if none lies in the way of adsorption", "eV": {"r²SCAN+rVV10": -0.12, "HSE06-D3(BJ)": -0.13, "optB88-vdW": -0.1, "rev-vdW-DF2": -0.07}, "agreement": "The slab's 4 methods with dispersion agree on the sign, and span 0.06 eV, or 50% of r²SCAN+rVV10's value."}, "held_by": "no bond or hydrogen bond, going by distances", "shortest_distances_Å": {"its H to the face's Co": 2.75}, "states": {"the surface alone": {"bonded_neighbours_Å": {"Co81": "O77 1.93, O65 1.94, O66 1.95, O105 1.98", "Co93": "O77 1.99, O78 2.03, O73 2.04, O113 2.12, O119 2.17"}, "bader_charges_e": {"Co81": 1.27, "Co93": 1.33}, "moments_muB": {"cell": 0.0, "Co93": 2.59, "Co88": 2.57, "Co87": -2.57, "Co86": 2.56}, "gap_eV": {"r²SCAN+rVV10": 0.9, "HSE06-D3(BJ)": 2.55}, "band_edges_from_the_vacuum_eV": {"r²SCAN+rVV10": {"highest_filled": -4.82, "lowest_empty": -3.92}, "HSE06-D3(BJ)": {"highest_filled": -5.75, "lowest_empty": -3.2}}, "dipole_e_Å": -1.19}, "the free molecule": {"bonded_neighbours_Å": {"H127": "H128 0.74", "H128": "H127 0.74"}, "bader_charges_e": {"H127": 0.0, "H128": 0.0}, "homo_lumo_gap_eV": {"r²SCAN+rVV10": 10.91, "HSE06-D3(BJ)": 11.49}}, "the bound molecule": {"bonded_neighbours_Å": {"Co81": "O77 1.93, O65 1.93, O66 1.95, O105 1.99", "Co93": "O77 2.00, O78 2.03, O73 2.04, O113 2.12, O119 2.17", "H127": "H128 0.75", "H128": "H127 0.75"}, "bader_charges_e": {"Co81": 1.27, "Co93": 1.34, "H127": -0.02, "H128": 0.01, "sum over the atoms from the gas": -0.01}, "moments_muB": {"cell": 0.0, "Co93": 2.6, "Co87": -2.57, "Co86": 2.56, "Co88": 2.56}, "gap_eV": {"r²SCAN+rVV10": 0.9, "HSE06-D3(BJ)": 2.55}, "dipole_e_Å": -1.19}}, "vibrations": {"method": "r²SCAN+rVV10, harmonic, with imaginary wavenumbers written as negative", "moving_atoms": "H2", "zero_point_energy_less_the_reactants_eV": 0.05, "wavenumbers_per_cm": [4306, 311, 216, 171, 158, 86]}, "positions_Å": "O65 7.83 12.11 12.04; O66 6.24 14.91 12.05; O73 1.66 11.79 11.95; O77 4.80 12.12 12.32; O78 3.13 14.76 12.45; Co81 6.38 13.12 12.82; Co93 3.06 12.81 13.02; O105 7.34 14.14 14.23; O113 1.42 12.98 14.35; O119 3.07 10.89 14.01; H127 4.15 13.52 15.44; H128 4.84 13.76 15.27"}, "notes_on_the_binding": ["HSE06-D3(BJ)'s values are less sure, since the program warned of the surface alone and the bound molecule (dispersion reference change)."], "reactions": [{"sort": "scission of its H–H bond across the fragment's bond to the face", "equation": "Mo(CO)₂(NO)* + H₂ → MoH(CO)₂(NO)* + H*, with that H on an atom that held the fragment", "reacting_bonds": {"where_the_path's_search_began": "with its hydrogen going to an O atom bonded to two Co and one Mo", "bonds_to_form": ["H128–O119", "Mo120–H127"], "bonds_to_break": ["H127–H128"], "bonds_free_to_break_or_stay": ["Mo120–O119"]}, "outcome": "One saddle was found on the path.", "doubts": ["Some of these results are doubtful; see the notes after them."], "reference": "Its energies count from another form of the surface, 0.08 eV below the prepared one in r²SCAN+rVV10.", "values": [{"quantity": "barrier, from the bound molecule to the highest saddle", "eV": {"HSE06-D3(BJ)": 1.02, "optB88-vdW": 0.89, "rev-vdW-DF2": 0.82}}, {"quantity": "energy of the highest saddle, from the reactants apart", "eV": {"HSE06-D3(BJ)": 0.89, "optB88-vdW": 0.79, "rev-vdW-DF2": 0.75}}, {"quantity": "reaction energy with all the products on the surface, from the reactants apart", "eV": {"r²SCAN+rVV10": -0.63, "HSE06-D3(BJ)": -0.56, "optB88-vdW": -0.41, "rev-vdW-DF2": -0.44}, "agreement": "The slab's 4 methods with dispersion agree on the sign, and span 0.22 eV, or 35% of r²SCAN+rVV10's value."}], "notes": ["The path was built on another form of the surface, to which the potential relaxed it. In DFT that lies 0.08 eV below the prepared one, whose place it takes as the reference.", "HSE06-D3(BJ)'s values are less sure, since the program warned of the surface before the step, the saddle, the path's end and the adsorbed complex (dispersion reference change)."], "states": [{"state": "the path's start", "is": "a minimum", "energy_eV": 0.34, "lengths_Å": {"H128–O119": 2.43, "Mo120–H127": 2.21, "H127–H128": 0.76, "Mo120–O119": 2.0}, "other_bonds_since_the_reactants": "Co92–N125 formed, and Co92–O119 parted"}, {"state": "the saddle", "is": "a saddle", "lengths_Å": {"H128–O119": 1.38, "Mo120–H127": 1.94, "H127–H128": 0.94, "Mo120–O119": 2.11}, "angles_deg": {"H127–H128–O119": 152, "Mo120–O119–H128": 63, "H128–H127–Mo120": 76, "O119–Mo120–H127": 68}, "imaginary_wavenumber_per_cm": 1008, "bonded_neighbours_Å": {"O119": "Co93 1.99, Co96 2.00, Mo120 2.11", "Mo120": "N125 1.85, H127 1.94, H128 1.94, C121 1.97, C123 2.01, O119 2.11, O113 2.21", "H127": "H128 0.94, Mo120 1.94", "H128": "H127 0.94, Mo120 1.94"}, "bader_charges_e": {"O119": -1.19, "Mo120": 1.76, "H127": -0.3, "H128": 0.32, "sum over the atoms from the gas": 0.02}, "moments_muB": {"cell": 0.0, "Co87": -2.59, "Co85": -2.56, "Co88": 2.56, "Co86": 2.56}, "gap_eV": {"r²SCAN+rVV10": 0.72, "HSE06-D3(BJ)": 2.01}, "dipole_e_Å": -0.93, "other_bonds_since_the_reactants": "Co92–N125 formed, and Co92–O119 parted"}, {"state": "the path's end", "is": "a minimum", "energy_eV": -0.63, "lengths_Å": {"H128–O119": 0.96, "Mo120–H127": 1.76, "H127–H128": 2.88, "Mo120–O119": 2.23}, "bonded_neighbours_Å": {"O119": "H128 0.96, Co96 2.13, Co93 2.17, Mo120 2.23", "Mo120": "H127 1.76, N125 1.86, C121 1.96, C123 1.97, O113 2.20, O119 2.23", "H127": "Mo120 1.76", "H128": "O119 0.96"}, "bader_charges_e": {"O119": -1.26, "Mo120": 1.69, "H127": -0.29, "H128": 0.57, "sum over the atoms from the gas": 0.29}, "moments_muB": {"cell": 0.0, "Co87": -2.58, "Co88": 2.57, "Co93": 2.57, "Co86": 2.56}, "gap_eV": {"r²SCAN+rVV10": 0.94, "HSE06-D3(BJ)": 2.61}, "dipole_e_Å": -1.1, "other_bonds_since_the_reactants": "Co92–N125 formed, and Co92–O119 parted"}], "vibrations_at_its_top": {"method": "r²SCAN+rVV10, harmonic, with imaginary wavenumbers written as negative", "moving_atoms": "H2O", "zero_point_energy_less_the_reactants_eV": 0.11, "wavenumbers_per_cm": [1942, 1749, 1117, 944, 511, 503, 379, 273, -1004]}, "positions_Å": {"the saddle": "Co93 3.21 12.83 12.92; Co96 4.66 10.37 12.89; O113 1.31 12.77 14.43; O119 3.73 11.48 14.28; Mo120 2.01 10.90 15.37; C121 2.96 9.56 16.46; C123 0.47 10.95 16.66; N125 1.28 9.34 14.69; H127 3.17 12.07 16.39; H128 3.63 11.94 15.58", "the path's end": "Co93 3.20 12.88 12.98; Co96 4.63 10.32 12.83; O113 1.44 12.96 14.34; O119 3.68 11.34 14.44; Mo120 1.67 11.02 15.33; C121 2.20 10.04 16.94; C123 -0.20 11.03 15.98; N125 1.41 9.34 14.57; H127 2.03 11.92 16.79; H128 4.33 11.66 15.08"}, "notes_on_the_results": {"doubts": ["The path's start lies 0.46 eV above the adsorbed complex. No path up to it was converged, so a higher saddle may lie there."]}}, {"sort": "displacement of the fragment's CO", "equation": "Mo(CO)₂(NO)* + H₂ → Mo(CO)(NO)(H₂)* + CO", "reacting_bonds": {"where_the_path's_search_began": "at the grafted Mo", "bonds_to_form": ["Mo120–H128"], "bonds_to_break": ["Mo120–C121"], "pairs_that_the_search_drew_together": ["Mo120–H127"], "bonds_free_to_break_or_stay": ["H127–H128"]}, "outcome": "Three saddles were found on the path.", "doubts": ["Some of these results are doubtful; see the notes after them."], "reference": "Its energies count from another form of the surface, 0.08 eV below the prepared one in r²SCAN+rVV10.", "values": [{"quantity": "barrier, from the bound molecule to the highest saddle", "eV": {"r²SCAN+rVV10": 1.03, "HSE06-D3(BJ)": 1.71, "optB88-vdW": 0.89}}, {"quantity": "energy of the highest saddle, from the reactants apart", "eV": {"r²SCAN+rVV10": 0.91, "HSE06-D3(BJ)": 1.57, "optB88-vdW": 0.79, "rev-vdW-DF2": 0.74}, "agreement": "The slab's 4 methods with dispersion agree on the sign, and span 0.83 eV, or 91% of r²SCAN+rVV10's value."}, {"quantity": "reaction energy with all the products on the surface, from the reactants apart", "eV": {"r²SCAN+rVV10": 0.79, "HSE06-D3(BJ)": 1.08, "optB88-vdW": 0.7, "rev-vdW-DF2": 0.65}, "agreement": "The slab's 4 methods with dispersion agree on the sign, and span 0.43 eV, or 54% of r²SCAN+rVV10's value."}, {"quantity": "reaction energy with the by-product in the gas, from the reactants apart"}, {"quantity": "desorption energy of the by-product, which includes the surface's relaxation afterwards, with no barrier searched for", "eV": {"r²SCAN+rVV10": 0.54, "HSE06-D3(BJ)": 0.15}}], "notes": ["The path was built on another form of the surface, to which the potential relaxed it. In DFT that lies 0.08 eV below the prepared one, whose place it takes as the reference.", "HSE06-D3(BJ)'s values are less sure, since the program warned of the surface before the step, saddle 2, saddle 3, the path's end, the adsorbed complex and the surface after the step (dispersion reference change).", "optB88-vdW's values are less sure, since the program warned of saddle 2 (lower energy magnetic state)."], "states": [{"state": "saddle 2", "is": "a saddle", "energy_eV": 0.91, "lengths_Å": {"Mo120–H128": 1.83, "Mo120–C121": 3.18, "Mo120–H127": 1.81, "H127–H128": 0.87}, "angles_deg": {"C121–Mo120–H128": 52, "H127–H128–Mo120": 75}, "imaginary_wavenumber_per_cm": 150, "bonded_neighbours_Å": {"Mo120": "N125 1.78, H127 1.81, H128 1.83, C123 1.96, O119 2.02, O113 2.19", "C121": "O122 1.16, Co92 1.93, Co91 2.24", "H127": "H128 0.87, Mo120 1.81", "H128": "H127 0.87, Mo120 1.83"}, "bader_charges_e": {"Mo120": 1.66, "C121": 0.83, "H127": -0.02, "H128": -0.09}, "moments_muB": {"cell": 0.0, "Co93": 2.58, "Co87": -2.57, "Co95": 2.57, "Co88": 2.56}, "gap_eV": {"r²SCAN+rVV10": 0.26, "HSE06-D3(BJ)": 1.99}, "dipole_e_Å": -1.16, "other_bonds_since_the_reactants": "Co91–C121 and Co92–C121 formed"}, {"state": "the path's end", "is": "a minimum", "energy_eV": 0.79, "lengths_Å": {"Mo120–H128": 1.8, "Mo120–C121": 3.9, "Mo120–H127": 1.8, "H127–H128": 0.88}, "bonded_neighbours_Å": {"Mo120": "N125 1.79, H127 1.80, H128 1.80, C123 1.96, O119 2.02, O113 2.18", "C121": "O122 1.14, Co87 1.93", "H127": "H128 0.88, Mo120 1.80", "H128": "H127 0.88, Mo120 1.80"}, "bader_charges_e": {"Mo120": 1.64, "C121": 0.99, "H127": -0.03, "H128": -0.09}, "moments_muB": {"cell": 0.0, "Co93": 2.59, "Co85": -2.56, "Co88": 2.56, "Co96": -2.56}, "gap_eV": {"r²SCAN+rVV10": 0.53}, "dipole_e_Å": -1.12, "other_bonds_since_the_reactants": "Co87–C121 formed"}, {"state": "the surface after the step", "is": "a minimum", "lengths_Å": {"Mo120–H128": 1.81, "Mo120–H127": 1.8, "H127–H128": 0.89}, "bonded_neighbours_Å": {"Mo120": "N125 1.79, H127 1.80, H128 1.81, C123 1.95, O119 2.02, O113 2.19", "H127": "H128 0.89, Mo120 1.80", "H128": "H127 0.89, Mo120 1.81"}, "bader_charges_e": {"Mo120": 1.62, "H127": -0.04, "H128": -0.1}, "moments_muB": {"cell": 0.0, "Co93": 2.59, "Co88": 2.57, "Co87": -2.57, "Co86": 2.56}, "gap_eV": {"r²SCAN+rVV10": 0.91, "HSE06-D3(BJ)": 2.57}, "band_edges_from_the_vacuum_eV": {"r²SCAN+rVV10": {"highest_filled": -4.78, "lowest_empty": -3.86}, "HSE06-D3(BJ)": {"highest_filled": -5.73, "lowest_empty": -3.17}}, "dipole_e_Å": -1.16}], "notes_on_the_results": {"doubts": ["The path's start lies 0.48 eV above the adsorbed complex. No path up to it was converged, so a higher saddle may lie there."]}}], "rates": {"about": "Rates are by transition-state theory, from each named method's energies on r²SCAN+rVV10's structures, with a value for each temperature. The spread is the range of the methods' logarithms. rev-vdW-DF2 and optB88-vdW are close kin, so their agreement shows little. Gases are ideal, with their translation, rigid rotation, symmetry number and spin. Calculated vibrations are r²SCAN+rVV10's harmonic ones, of the whole molecule and of the surface's light atoms that it engages. A small imaginary one counts as real, and any under 50 cm⁻¹ is raised to that. Estimated vibrations come from a rule of ours, which turns a gas's rigid motions into soft vibrations and is fitted to calculated ones, so their prefactors are only typical ones. On 919 calculated states, most of them outside that fit, it misses the free energy's thermal part by 12% on average (about 13-fold in a rate at 280 °C), and by far more with bulky ligands, so it's shifted to match a like calculated state where there is one. Every site is taken to cover 0.2 nm², to match the calculated one, to ignore its neighbours and to trap each molecule that strikes it while it's empty. Desorption follows from that by detailed balance. “At once” marks a constant over kT/h, about 10¹³ s⁻¹, where this theory fails and no spread is given. A reaction's rate is how fast an unreacted site is converted for good, if that were its only reaction. A product can fall back until its by-product leaves, or until a further step uses it up, which is assumed to take a second. Only the time that a site spends unreacted is counted, so a rate can exceed that step's. The rate includes the wait for a molecule, so it can't exceed the collisions, and methods that all reach that limit may still differ on the barrier. Tunnelling, other conformers and a weakly bound molecule's free gliding are left out, so the spread isn't the whole error. These are single steps on an ideal face, and not rates of growth.", "celsius": [150, 250, 350, 450], "log10_collisions_with_a_site_per_second": [5.3, 5.2, 5.2, 5.1], "the_whole_molecule": {"vibrations": "calculated", "entropy_of_adsorption_J_per_mol_K_at_250_C_and_1_bar": -74, "desorption": {"log10_prefactor_per_second_at_250_C": 12.8, "log10_rate_constant_per_second": {"r²SCAN+rVV10": [12.5, 12.5, 12.6, 12.6], "rev-vdW-DF2": ["at once", "at once", 13.0, 13.0], "optB88-vdW": [12.7, 12.7, 12.8, 12.7], "HSE06-D3(BJ)": [12.3, 12.4, 12.5, 12.5], "spread": [null, null, 0.5, 0.5]}}, "log10_share_of_sites_taken_if_it_did_not_react": {"r²SCAN+rVV10": [-7.2, -7.3, -7.4, -7.5], "rev-vdW-DF2": [-7.8, -7.8, -7.8, -7.8], "optB88-vdW": [-7.4, -7.5, -7.6, -7.6], "HSE06-D3(BJ)": [-7.0, -7.2, -7.3, -7.4], "spread": [0.8, 0.6, 0.5, 0.4]}}, "reactions": [{"equation": "Mo(CO)₂(NO)* + H₂ → MoH(CO)₂(NO)* + H*, with that H on an atom that held the fragment", "note": "By r²SCAN+rVV10 at 250 °C its product mostly falls back, so its rate rests on the assumed further step, and would be higher if that is quicker.", "vibrations": "calculated", "over_its_transition_state_from_the_bound_molecule": {"log10_prefactor_per_second_at_250_C": 10.3, "log10_rate_constant_per_second": {"rev-vdW-DF2": [2.7, 3.9], "optB88-vdW": [0.0, 2.0, 3.3], "HSE06-D3(BJ)": [-1.6, 0.7, 2.2, 3.3]}}, "log10_reverse_rate_constant_per_second": {"rev-vdW-DF2": [-0.3, 2.2, 3.9, 5.1], "optB88-vdW": [-0.5, 2.1, 3.8, 5.0], "HSE06-D3(BJ)": [-3.4, -0.3, 1.8, 3.3]}, "log10_rate_of_first_reaching_its_product_per_site_per_second": {"rev-vdW-DF2": [-7.0, -5.2, -3.9, -3.1], "optB88-vdW": [-7.5, -5.6, -4.3, -3.4], "HSE06-D3(BJ)": [-8.6, -6.5, -5.1]}, "log10_rate_per_site_per_second_if_it_were_the_only_reaction": {"r²SCAN+rVV10": [-5.6, -6.3, -6.8], "rev-vdW-DF2": [-7.1, -7.4, -7.9, -8.2], "optB88-vdW": [-7.6, -7.6, -8.1, -8.4], "HSE06-D3(BJ)": [-8.6, -6.7, -6.9, -7.4]}}, {"equation": "Mo(CO)₂(NO)* + H₂ → Mo(CO)(NO)(H₂)* + CO", "vibrations": "calculated and estimated", "over_its_transition_state_from_the_bound_molecule": {"log10_rate_constant_per_second": {"r²SCAN+rVV10": [-2.2, 0.1, 1.7, 2.9], "rev-vdW-DF2": [0.4, 2.2, 4.4], "optB88-vdW": [-0.6, 2.9, 3.8], "HSE06-D3(BJ)": [-10.3, -6.4, -3.8]}}, "log10_reverse_rate_constant_per_second": {"r²SCAN+rVV10": [11.4, 11.9, 12.3, 12.6], "rev-vdW-DF2": [11.7, 12.1, 12.5, 12.7], "optB88-vdW": [11.7, 12.1, 12.5, 12.7], "HSE06-D3(BJ)": [7.0, 8.3, 9.3]}, "desorption_of_its_by_product": {"log10_rate_constant_per_second": {"r²SCAN+rVV10": ["at once", "at once", "at once"], "rev-vdW-DF2": [10.4, 11.7, 12.6, "at once"], "optB88-vdW": [10.4, 11.8, 12.7, "at once"], "HSE06-D3(BJ)": ["at once", "at once", "at once", "at once"]}}, "log10_chance_that_a_colliding_molecule_reacts_before_it_leaves": {"r²SCAN+rVV10": [-14.7, -12.4, -10.9, -9.7], "rev-vdW-DF2": [-14.1, -11.4, -9.7, -8.7], "optB88-vdW": [-14.6, -11.8, -10.1, -9.0], "HSE06-D3(BJ)": [-22.6, -18.8, -16.3, -14.4], "spread": [8.5, 7.4, 6.6, 5.7]}, "log10_rate_per_site_per_second_if_it_were_the_only_reaction": {"r²SCAN+rVV10": [-9.5, -7.2, -5.7], "rev-vdW-DF2": [-8.8], "optB88-vdW": [-9.3, -6.6, -4.9, -3.9], "HSE06-D3(BJ)": [-17.4, -13.6, -11.1, -9.2]}}]}, "notes_on_the_results": {"doubts": ["D3's coefficients for Mo switch near these structures, by a step of about 0.10 eV for each such atom, so HSE06-D3(BJ)'s values are less sure."]}, "run_times": ["r²SCAN+rVV10 relaxation in our DFT code, with the learned potential PET-MAD, given Zn for Co, choosing the steps, 14 runs (126 to 128 atoms): 379 to 1,878 s each on 16 vCPUs (AMD EPYC, Intel Xeon).", "r²SCAN+rVV10 single point in our DFT code, with a search for lower electronic states, 25 runs (126 to 128 atoms): 243 to 940 s each on 16 vCPUs (AMD EPYC, Intel Xeon).", "r²SCAN+rVV10 relaxation of a molecule in our DFT code, with the learned potential PET-MAD choosing the steps, 3 runs (2 atoms): 11 to 28 s each on 8 vCPUs (AMD EPYC, Intel Xeon).", "r²SCAN+rVV10 single point of a molecule in our DFT code, with a search for lower electronic states, 3 runs (2 atoms): 18 to 29 s each on 8 vCPUs (AMD EPYC, Intel Xeon).", "search for the step's paths with the learned potential PET-MAD and D3(BJ), 2 runs (128 atoms): 3,591 to 3,624 s each on 16 vCPUs (Intel Xeon).", "first guesses at the step's saddles with the learned potential PET-MAD and D3(BJ), 2 runs (128 atoms): 409 to 475 s each on 16 vCPUs (AMD EPYC).", "searches for saddles and their ends with a learned potential, and not DFT, 6 runs (128 atoms): 13 to 275 s each on one shared H100.", "turning groups about their bonds, with no energies, 2 runs: 2 to 3 s each on 4 vCPUs (Intel Xeon).", "checks of the proposed structures with the learned potential PET-MAD and D3(BJ), 2 runs (128 atoms): 158 to 454 s each on 8 vCPUs (Intel Xeon).", "r²SCAN+rVV10 search for saddles and their ends in our DFT code, with the learned potential PET-MAD, given Zn for Co, choosing the steps, 9 runs (128 atoms): 2,138 to 51,321 s each on 16 vCPUs (AMD EPYC, Intel Xeon).", "anneals by molecular dynamics, and relaxations with a learned potential, and not DFT, 3 runs (126 to 128 atoms): 18 to 58 s each on one shared H100.", "rev-vdW-DF2 single point of a molecule in our DFT code, with a search for lower electronic states, 3 runs (2 atoms): 10 to 33 s each on 8 vCPUs (AMD EPYC, Intel Xeon).", "optB88-vdW single point of a molecule in our DFT code, with a search for lower electronic states, 3 runs (2 atoms): 10 to 38 s each on 8 vCPUs (AMD EPYC, Intel Xeon).", "HSE06-D3(BJ) single point of a molecule in our DFT code, with a search for lower electronic states, 3 runs (2 atoms): 9 to 36 s each on 8 vCPUs (AMD EPYC, Intel Xeon).", "rev-vdW-DF2 single point in our DFT code, with a search for lower electronic states, 5 runs (126 to 128 atoms): 230 to 333 s each on 16 vCPUs (AMD EPYC, Intel Xeon).", "optB88-vdW single point in our DFT code, with a search for lower electronic states, 5 runs (126 to 128 atoms): 139 to 492 s each on 16 vCPUs (AMD EPYC, Intel Xeon).", "HSE06-D3(BJ) single point in our DFT code, with a search for lower electronic states, 5 runs (126 to 128 atoms): 1,568 to 4,182 s each on 16 vCPUs (AMD EPYC, Intel Xeon).", "rev-vdW-DF2 single points on 3 structures in our DFT code, with a search for lower electronic states (128 atoms): 640 s on 16 vCPUs (AMD EPYC).", "optB88-vdW single points on 3 structures in our DFT code, with a search for lower electronic states (128 atoms): 1,147 s on 16 vCPUs (Intel Xeon).", "HSE06-D3(BJ) single points on 3 structures in our DFT code, with a search for lower electronic states (128 atoms): 10,019 s on 16 vCPUs (Intel Xeon).", "rev-vdW-DF2 single points on 6 structures in our DFT code, with a search for lower electronic states (128 atoms): 1,117 s on 16 vCPUs (AMD EPYC).", "optB88-vdW single points on 6 structures in our DFT code, with a search for lower electronic states (128 atoms): 1,395 s on 16 vCPUs (AMD EPYC).", "HSE06-D3(BJ) single points on 6 structures in our DFT code, with a search for lower electronic states (128 atoms): 10,019 s on 16 vCPUs (AMD EPYC).", "search for the lowest product with the learned potential PET-MAD and D3(BJ) (128 atoms): 613 s on 16 vCPUs (AMD EPYC 9755).", "r²SCAN+rVV10 search near a path's top in our DFT code, with the learned potential PET-MAD, given Zn for Co, choosing the steps (128 atoms): 3,793 s on 16 vCPUs (Intel Xeon).", "r²SCAN+rVV10 force constants by finite differences in our DFT code, 6 runs (126 to 128 atoms): 783 to 5,020 s each on 16 vCPUs (Intel Xeon).", "r²SCAN+rVV10 force constants by finite differences in our DFT code (2 atoms): 25 s on 8 vCPUs (AMD EPYC)."]}